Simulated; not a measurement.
{"formula": "NaLi2PuBr6", "space_group": "R3", "property": "magnetic ground state among collinear orders", "method": {"name": "r²SCAN+rVV10", "program": "dft", "known_error": "On compounds of Ce, Yb and the actinides in our tests, it told rightly whether a magnet has a net moment or is an antiferromagnet in 29 of 41, and gave moments to 30 of 43 that have no magnetic order."}, "notes": ["The moments are spins alone, and a site's is that within a sphere whose radius is about 0.4 of its atom's shortest bond.", "The values with spin–orbit coupling rest on a further run, with no atom moved and the spins started along c. All the others leave it out. A small change in an actinide's spin doesn't show that the coupling matters little.", "A partly filled 5f shell has several states in r²SCAN, and a calculation can end in one that is up to 0.1 eV per atom above the lowest, with another gap and another ranking of the magnetic orders.", "The moments on plutonium are the spins alone, without the orbital moment, which opposes the spin and is usually as large or larger. The real moments on plutonium, and their order, may be quite different, or they may vanish. With five 5f electrons plutonium's real moment is about 1 μB at most, and with six it is zero, so a larger spin here doesn't mean a larger real moment.", "r²SCAN puts the filled 5f levels of plutonium too high and the empty ones too low, so the real gap may be much wider than r²SCAN's, as it was by 1.5 to 2 eV in our tests of three dioxides.", "With spin–orbit coupling a gap in r²SCAN+rVV10 is usually too narrow, so it needn't be nearer the real one than the gap without."], "caution": "Some of these results are doubtful; see the notes after them.", "structure": {"cell": {"a": 7.039, "c": 19.263}, "sites": [["Na", "3a", 0, 0, 0], ["Li", "3a", 0, 0, 0.1957], ["Li", "3a", 0, 0, 0.6996], ["Pu", "3a", 0, 0, 0.5067], ["Br", "9b", 0.0298, 0.3407, 0.7699], ["Br", "9b", 0.0396, 0.7008, 0.2701]], "relaxed_in": "r²SCAN+rVV10", "starting_structure": "a calculated one from the Alexandria database"}, "values": {"magnetic_order": "ferromagnetic", "kind_of_order_is_decided_in_this_method": false, "net_moment_μB_per_formula_unit": 5.0, "magnetisation_T": 0.21, "site_moments_μB": {"Pu": 4.8}, "with_spin_orbit": {"sizes_of_spin_moments_μB": {"Pu": 4.63}, "net_spin_moment_μB_per_formula_unit": 4.86}, "without_it_on_the_same_k_points": {"sizes_of_spin_moments_μB": {"Pu": 4.8}, "net_spin_moment_μB_per_formula_unit": 5.0}, "list_of_orders_from_another_structure_or_filling": [{"order": "spins opposed in 2/3 of the Pu–Pu pairs at 6.99 Å and half at 7.67 Å", "energy_meV_per_magnetic_atom": -40}, {"order": "spins opposed in 2/3 of the Pu–Pu pairs at 6.99 Å and 1/3 at 7.67 Å", "energy_meV_per_magnetic_atom": -40}, {"order": "spins opposed in 2/3 of the Pu–Pu pairs at 6.99 Å and 2/3 at 7.67 Å", "energy_meV_per_magnetic_atom": -40}, {"order": "parallel spins", "energy_meV_per_magnetic_atom": 0}]}, "ground_state": {"method": "r²SCAN+rVV10", "program": "dft", "energy_above_hull_meV_per_atom": 28}, "notes_on_the_results": {"notes": ["By their coarse meshes of k-points, the list's energies can be several meV off.", "The magnetic order is undecided, since the lowest states are too close to rank with confidence. One of them has opposed spins and no net moment, and the values are for another.", "This is the lowest state found from five collinear starts. The list's distances and energies, per Pu, are from rougher runs with fewer k-points, on the structure to which parallel spins first relaxed. With the two compared states relaxed and with the full k-points, the best other state (spins opposed in 2/3 of the pairs at 6.99 Å and 2/3 at 7.67 Å) lies 0.2 meV per Pu higher. The list leaves out further states, from +0.3 up.", "Parallel spins gain 52 meV per Pu by a distortion that changes the crystal's symmetry, to which an opposed order led, and the comparison allows for that. Much of that gain may come from another filling of the f orbitals, and not from the atoms' moves.", "A distortion to a lower symmetry shifts atoms by up to 0.03 Å, which is averaged out in the structure that is given. Before that averaging, Pu has 6 Br at 2.86 to 2.89 Å.", "The list is from before parallel spins gained 52 meV per Pu, so its differences hold much of that gain, and aren't couplings of the spins."]}}